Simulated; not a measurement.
{"formula": "GeAs4S8", "space_group": "F-43m", "property": "surface energy and band edges", "of": {"face": "(1 1 0)", "termination": "S, with AsS at 0.10 Å beneath it as cut"}, "method": {"name": "r²SCAN on a slab", "program": "dft"}, "notes": ["The cut parts a slightly buckled plane of atoms, and a face that ends in the whole plane can have very different values.", "The cut breaks only long contacts, 10.1 As–S (2.80 Å) per nm², for the two new faces together.", "The slab is bare and stoichiometric. A learned potential (PET-OMat) chose its cut and starting positions, from which r²SCAN relaxed it, with its middle held."], "caution": "Some of these results are doubtful; see the notes after them.", "values": {"surface_energy_J_per_m2": null, "ionisation_energy_eV": null, "electron_affinity_eV": null}, "structure": {"cell": {"a": 10.576}, "sites": [["Ge", "4a", 0, 0, 0], ["As", "16e", 0.3857, 0.3857, 0.3857], ["S", "16e", 0.1213, 0.1213, 0.1213], ["S", "16e", 0.615, 0.615, 0.615]], "relaxed_in": "r²SCAN", "starting_structure": "a calculated one from the Open Quantum Materials Database", "slab": {"atoms": 65, "thickness_A": 18.7, "surface_cell": {"a": 7.48, "b": 10.58, "gamma": 90.0}}}, "ground_state": {"method": "r²SCAN", "program": "dft", "energy_above_hull_meV_per_atom": 93, "magnetic_order": "none"}, "notes_on_the_results": {"notes": ["More than 3.5 Å below the face, neighbouring atoms move 0.8 Å against each other as the slab relaxes, so it may no longer be a piece of this crystal. The relaxed slab lies lower in energy than the crystal. So its figures are unreliable, and none is given as a value.", "The remaining notes are on the crystal's structure and ground state.", "In our tests on crystals of molecules, so narrow a gap in r²SCAN was typically 25 to 40% narrower than HSE06's, which may itself be too narrow."], "on_the_method": {"known_error": "None applies, since it gives no value."}}, "run_times": {"this_property": ["The learned potential PET-OMat, first guess at the structure, which DFT may not use (13 atoms): 9 s on 4 vCPUs (AMD EPYC).", "The learned potential PET-OMat, screening and relaxations of candidate slabs, 3 runs (at most 128 atoms): from 65 s (1 face) to 3.5 min (8 faces) on 16 vCPUs, summing to 5.8 min.", "r²SCAN relaxation in a fixed cell, 5 runs (cell with vacuum): from 11 s (26 atoms, 9 k-points, 7 steps) to 71 s (65 atoms, 6 k-points, 11 steps) on 16 vCPUs, summing to 2.3 min.", "r²SCAN single point, 2 runs (65 atoms, cell with vacuum): 24 s (4 k-points) and 29 s (6 k-points) on 16 vCPUs (Intel Xeon).", "r²SCAN single point, 7 runs: from 8 s (13 atoms, 45 k-points) to 27 s (39 atoms, 6 k-points, cell with vacuum) on 4 vCPUs (AMD EPYC), summing to 92 s.", "r²SCAN single point with band energies, 2 runs (cell with vacuum): 24 s (39 atoms, 9 k-points, bands at 10 k-points) and 76 s (65 atoms, 6 k-points, bands at 14 k-points) on 16 vCPUs (Intel Xeon).", "r²SCAN single point with band energies, 2 runs (13 atoms, bands at 1 k-point): 4 s (3×3×3 k-mesh) and 5 s (4×4×4 k-mesh) on 4 vCPUs (AMD EPYC).", "HSE06 single point (13 atoms, 4×4×4 k-mesh): 15 s on 16 vCPUs (AMD EPYC).", "HSE06 single point (26 atoms, 4 k-points, cell with vacuum): 24 s on 16 vCPUs (Intel Xeon).", "Together these used 3.2 vCPU-hours.", "These runs were for 3 cuts of its faces together."]}}